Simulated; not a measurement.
{"formula": "MnAlPa2O8", "space_group": "C2/m", "property": "magnetic ordering temperature, exchange couplings and magnons", "method": {"name": "r²SCAN fit to collinear orders' energies, with a classical Monte Carlo", "program": "The DFT code and UppASD 6.0.2", "known_error": "On insulators in our tests, it came within a quarter of the measured ordering temperature for 8 of 17, and was mostly too high."}, "notes": ["The couplings are from the energies of collinear orders, with the relaxed crystal held. 10 runs were made, in cells of up to 24 atoms. The k-meshes have 32 to 36 points.", "They are fitted to E = −Σ J e·e over pairs of unit vectors, so a positive J favours parallel spins. There are 5 couplings, out to 9.3 Å, which take in those of longer bonds. The fit has no separate term for 3 bonds within that reach, the shortest at 6.73 Å, so their couplings are either missing or taken in by others. They have as many terms as there are energies, so nothing tests the fit.", "The magnons are from linear spin-wave theory without anisotropy.", "The Curie–Weiss temperature is much rougher than an ordering temperature, and can have the wrong sign where couplings compete.", "A coupling's neighbours are the number of such pairs that an atom of its first site has, on average.", "With the same couplings, quantum spins S would have mean-field and Curie–Weiss temperatures (S + 1)/S times as large as these classical ones.", "For Cr, Mn, Fe and Ni, r²SCAN's couplings are about 1.2 to 2.2 times too strong (judging by Alaei et al., arXiv:2504.15764). Classical spins order too low, which partly hides that in the temperature.", "The values leave out spin–orbit coupling.", "The remaining notes are on the crystal's structure and ground state.", "Few compounds of Pa have been made, so a missing competing phase is likelier than usual.", "r²SCAN can choose the wrong magnetic order, or give one to a crystal that really has none."], "caution": "The crystal's structure or ground state is in some doubt; see the notes after the results.", "values": {"neel_temperature_K": 6.8, "mean_field_temperature_K": 13, "curie_weiss_temperature_K": -14, "model_keeps_the_order": true, "magnon_bandwidth_meV": 1.8, "fastest_magnon_speed_km_per_s": 0.89, "slowest_magnon_speed_km_per_s": 0.26, "mean_spins_with_what_they_induce_μB": {"Mn": 4.0}, "chief_couplings": [{"pair": "Mn–Mn", "distance_Å": 4.63, "neighbours": 4, "spins": "opposed", "J_meV": -0.87}, {"pair": "Mn–Mn", "distance_Å": 6.37, "neighbours": 2, "spins": "parallel", "J_meV": -0.13}, {"pair": "Mn–Mn", "distance_Å": 7.11, "neighbours": 2, "spins": "parallel", "J_meV": 0.03}, {"pair": "Mn–Mn", "distance_Å": 8.21, "neighbours": 4, "spins": "opposed", "J_meV": -0.01}, {"pair": "Mn–Mn", "distance_Å": 9.31, "neighbours": 2, "spins": "parallel", "J_meV": -0.01}]}, "structure": {"cell": {"a": 6.732, "b": 6.37, "c": 7.112, "beta": 95.51}, "sites": [["Mn", "2a", 0, 0, 0], ["Al", "2c", 0, 0, 0.5], ["Pa", "4i", 0.4935, 0, 0.2538], ["O", "4g", 0, 0.2937, 0], ["O", "4h", 0, 0.2897, 0.5], ["O", "4i", 0.1726, 0, 0.2371], ["O", "4i", 0.2003, 0, 0.7014]], "relaxed_in": "r²SCAN", "starting_structure": "a calculated one from the Alexandria database"}, "ground_state": {"method": "r²SCAN", "program": "dft", "energy_above_hull_meV_per_atom": 134, "magnetic_order": "antiferromagnetic"}, "notes_on_the_results": {"notes": ["All of one atom's couplings add up to: Mn +3.29 meV. In such a sum each counts as positive where it favours this order. In the model, parallel spins lie 3.5 meV per spin above this order, with the structure held.", "In the model this order is stable against every small turn, so no spiral, canting or other order lies lower.", "The remaining notes are on the crystal's structure and ground state.", "Without a U, the gap in r²SCAN of a compound with moments on an open d shell can be several times too narrow."]}, "run_times": {"this_property": ["r²SCAN single point, 6 runs (24 atoms, 36 k-points, spin-polarised): 13 to 18 s each on 16 vCPUs (Intel Xeon), summing to 90 s.", "r²SCAN single point, 4 runs (24 atoms, 32 k-points, spin-polarised): 26 to 30 s each on 4 vCPUs (Intel Xeon), summing to 1.9 min.", "UppASD, classical Heisenberg Monte Carlo temperature scan with the model's ground state and spin waves (2 spins and 14 couplings per cell, supercells of some thousands of spins): 27 s on 16 vCPUs (AMD EPYC).", "Together these used 39 vCPU-minutes."]}}